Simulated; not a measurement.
{"material": "amorphous Ge₅Se₈₁S₁₄", "family": "infrared chalcogenide glasses", "design": {"base": "Se", "second": "Ge", "second_percent": 5, "third": "S", "third_percent": 14, "fourth": null, "fourth_percent": 0}, "nominal_atomic_percent": {"Ge": 5.0, "S": 14.0, "Se": 81.0}, "method": "One cell of this glass, which learned potentials quenched from the melt and DFT then relaxed. One cell's values scatter about the glass's. The melts were cooled under a load, which was chosen to bring six trial glasses near their measured densities. So fast a quench leaves more disorder than a real glass has, and the composition may really crystallise or unmix. VASP then calculated the cells in r²SCAN+rVV10 at one k-point, without spin. A cell counts as relaxed if no force is over 0.15 eV/Å. A learned potential proposes how the ions follow a strain or a field, and directions in which it slides are pinned. That can leave one cell's modulus a fifth too high. The moduli are Voigt's averages, an upper bound. Neighbours are counted within 0.4 Å of the sum of their covalent radii but not across four-membered rings, and their means are over the atoms. The mean bond length averages each kind of bond's median. The formation energy is from the elements' crystals and molecules, whose runs had their own cutoff and k-meshes, with no correction. The electrons' responses are plain r²SCAN's. The spectrum is of independent electrons on a finer mesh, with the empty bands raised by HSE06's shift. Tauc's line is fitted where α is 100,000 to 400,000 per cm. The index is at 1550 nm, from that spectrum alone. The index leaves out the defects' absorption, below the Tauc gap or under 0.25 eV in r²SCAN. A nearly gapless cell's index can be a fifth from the others'.", "check_against_measurements": {"summary": "Against measurements on chalcogenide films and glasses, this method's mean error, and its root-mean-square error in a change, were: density 3% low and 4% (32 cases, and 1 with no value); Young's modulus 14% low and 20% (32 cases); index 7% high and 11% (18 cases); dielectric constant κ 4% high and 24% (8 cases, and 2 with no value); Tauc gap 22% low and 29% (27 cases). Over amorphous materials of all sorts, they were 1% high and 2% for 50 bond lengths, and 1% high and 13% for 53 coordination numbers. Between like materials the Tauc gap did no better than predicting no change. There were too few cases to judge dielectric constant κ. No formation energy or thermal conductivity was compared.", "properties": {"density": {"bar": "met", "least_change_taken_as_resolved": "10%"}, "Young's modulus": {"bar": "missed, with an error in a change of 20%, against a bar of 13% and 44% for predicting no change", "least_change_taken_as_resolved": "22%"}, "refractive index": {"bar": "missed, with an error in a change of 11%, against a bar of 3.5% and 22% for predicting no change", "least_change_taken_as_resolved": "13%"}, "mean bond length": {"bar": "missed, with an error in a change of 2.7% among films, against a bar of 2% and 22% for predicting no change", "least_change_taken_as_resolved": "4%"}, "mean coordination number": {"bar": "missed, with an error in a change of 13% (15% among films), against a bar of 10% and 69% for predicting no change", "least_change_taken_as_resolved": "17%"}}, "failed": {"Tauc gap, between like materials": "an error in a change of 29%, against a bar of 9% and 24% for predicting no change"}}, "atoms_in_the_cell": {"Ge": 5, "S": 14, "Se": 81}, "density_g_per_cm3": 3.989, "mean_coordination": 2.12, "mean_bond_length_angstrom": 2.324, "formation_energy_ev_per_atom": 0.056, "static_dielectric_constant": 9.436, "refractive_index": 2.599, "tauc_gap_ev": 1.607, "electronic_dielectric_constant": 6.838, "hse06_gap_between_levels_at_gamma_ev": 1.474, "failures": ["It gave no elastic constants. They came out unstable, which this method's noise can cause."], "structure_from_the_learned_potential": {"cubic_cell_side_angstrom": 14.492, "positions_angstrom": {"Ge": [[2.03, 8.194, 6.4], [13.655, 4.461, 0.779], [13.902, 3.673, 9.269], [0.91, 11.118, 7.626], [6.208, 3.85, 3.828]], "S": [[7.006, 12.848, 4.132], [4.346, 6.734, 12.986], [2.059, 9.348, 8.333], [13.266, 10.513, 7.538], [13.934, 1.837, 10.588], [7.144, 9.546, 5.186], [6.879, 14.475, 5.357], [2.395, 0.546, 6.477], [10.666, 9.738, 4.136], [2.785, 4.164, 0.916], [12.678, 1.999, 1.075], [13.966, 3.2, 7.079], [9.389, 8.997, 7.503], [10.343, 4.577, 14.428]], "Se": [[8.166, 13.811, 10.104], [11.041, 0.449, 8.546], [3.676, 11.43, 10.955], [8.842, 11.741, 13.181], [11.825, 4.635, 9.921], [2.796, 3.942, 5.302], [7.045, 7.193, 2.569], [5.16, 3.329, 5.911], [5.05, 0.169, 12.52], [7.125, 2.165, 0.655], [12.745, 12.094, 5.905], [6.667, 4.347, 10.296], [8.493, 4.459, 3.972], [3.511, 2.539, 9.814], [9.051, 2.459, 5.105], [0.256, 6.623, 6.217], [12.46, 14.412, 13.806], [10.105, 9.336, 11.091], [10.012, 6.559, 0.836], [0.455, 0.242, 7.659], [3.372, 7.683, 11.232], [4.472, 12.861, 1.458], [8.307, 7.146, 6.944], [10.838, 2.036, 2.22], [11.75, 1.605, 10.516], [8.807, 13.685, 0.033], [10.177, 12.87, 9.172], [11.216, 5.265, 6.185], [7.265, 12.151, 11.477], [8.547, 9.806, 9.391], [12.348, 9.231, 13.924], [2.816, 0.002, 1.757], [5.282, 10.122, 13.951], [12.422, 12.503, 12.124], [5.25, 5.668, 2.612], [13.396, 7.443, 2.889], [1.29, 13.019, 9.025], [14.367, 6.799, 10.873], [3.276, 1.449, 13.384], [5.589, 10.007, 6.703], [10.549, 11.569, 5.441], [9.414, 7.19, 11.773], [6.712, 4.346, 14.16], [3.389, 3.366, 11.967], [5.889, 2.324, 9.463], [5.508, 13.81, 6.984], [3.365, 11.332, 13.232], [6.532, 11.891, 7.805], [0.466, 6.435, 0.091], [4.111, 8.186, 0.13], [0.015, 11.624, 12.083], [9.637, 5.533, 7.965], [1.174, 5.238, 9.65], [7.956, 3.946, 12.228], [5.693, 1.946, 2.451], [7.61, 2.61, 6.936], [11.797, 3.037, 6.372], [11.278, 11.019, 0.644], [13.131, 7.936, 5.128], [2.011, 11.774, 5.624], [0.81, 13.551, 0.944], [9.763, 10.081, 2.162], [12.471, 5.24, 2.749], [12.481, 6.887, 9.519], [10.904, 14.372, 3.22], [3.972, 13.826, 10.631], [12.226, 4.743, 13.316], [4.121, 7.073, 6.137], [4.642, 6.094, 8.218], [5.151, 7.837, 9.699], [6.134, 9.277, 3.228], [0.996, 2.928, 1.363], [8.353, 7.444, 13.837], [4.928, 12.199, 3.669], [10.283, 0.478, 13.221], [2.021, 1.8, 4.74], [14.22, 12.628, 2.769], [13.114, 14.356, 3.964], [2.095, 6.108, 1.717], [1.848, 9.703, 4.545], [0.034, 9.933, 13.869]]}}, "structure_relaxed_by_dft": {"cubic_cell_side_angstrom": 14.424, "positions_angstrom": {"Ge": [[1.864, 8.304, 6.508], [13.451, 4.167, 0.902], [13.788, 4.134, 9.115], [0.808, 11.253, 7.702], [5.849, 3.527, 3.764]], "S": [[6.393, 12.97, 4.139], [4.565, 6.597, 12.667], [1.91, 9.442, 8.442], [13.052, 10.724, 7.691], [13.386, 2.34, 10.432], [7.272, 9.512, 5.209], [5.651, 0.117, 5.122], [2.276, 0.573, 6.371], [10.662, 9.844, 4.083], [2.699, 4.249, 0.692], [12.571, 1.924, 1.082], [14.023, 3.43, 6.963], [9.898, 8.673, 7.351], [10.24, 4.499, 14.258]], "Se": [[8.107, 13.758, 10.197], [10.753, 0.755, 8.383], [3.852, 11.253, 10.783], [9.02, 11.586, 13.093], [12.132, 5.777, 9.779], [2.636, 3.981, 5.267], [7.277, 6.894, 2.766], [4.806, 3.45, 5.923], [5.146, 14.409, 12.612], [6.814, 2.075, 0.723], [12.463, 12.309, 6.14], [6.47, 4.323, 10.277], [8.227, 3.567, 3.907], [3.53, 2.38, 9.646], [8.673, 2.18, 5.746], [0.124, 6.682, 6.511], [12.55, 14.289, 13.304], [10.33, 9.071, 10.88], [10.033, 6.49, 0.776], [0.514, 0.47, 7.855], [3.527, 7.606, 10.99], [4.079, 12.334, 1.485], [8.619, 7.103, 6.58], [10.611, 2.152, 1.987], [11.204, 2.298, 10.149], [8.954, 13.623, 14.245], [10.223, 13.099, 9.255], [11.081, 4.848, 5.58], [7.406, 11.86, 11.354], [8.93, 9.678, 9.103], [12.331, 9.233, 13.754], [2.536, 14.094, 1.755], [5.543, 9.943, 13.773], [12.663, 12.372, 11.689], [5.349, 5.513, 2.523], [13.261, 7.239, 3.091], [1.411, 13.12, 9.079], [0.726, 5.751, 11.7], [3.2, 1.173, 13.238], [5.74, 10.075, 6.724], [10.36, 11.591, 5.459], [9.287, 7.065, 11.64], [6.632, 4.261, 14.117], [3.39, 3.092, 11.872], [5.892, 2.197, 9.427], [5.225, 13.741, 7.256], [3.559, 11.083, 13.05], [6.774, 12.065, 7.564], [0.11, 6.385, 0.319], [4.404, 7.984, 14.384], [0.298, 11.461, 11.912], [9.736, 5.188, 7.634], [1.472, 5.095, 9.502], [7.835, 3.909, 12.138], [5.048, 1.857, 2.206], [7.96, 3.468, 7.543], [12.033, 2.827, 6.196], [11.497, 11.094, 0.601], [12.89, 7.836, 5.304], [1.908, 11.801, 5.678], [0.399, 13.333, 1.136], [9.869, 10.259, 2.067], [12.118, 5.099, 2.837], [13.59, 7.293, 10.88], [10.621, 0.202, 3.448], [4.326, 13.653, 10.571], [12.171, 4.57, 13.241], [4.026, 7.372, 6.029], [4.882, 6.287, 7.95], [5.329, 7.985, 9.514], [6.439, 9.03, 3.167], [1.08, 2.904, 1.368], [8.375, 7.464, 13.735], [4.655, 11.664, 3.657], [10.36, 0.447, 12.81], [1.816, 1.802, 4.654], [13.773, 12.733, 3.132], [12.852, 0.241, 4.124], [2.073, 6.158, 1.577], [1.532, 9.735, 4.618], [0.136, 9.71, 13.688]]}}, "run_times": ["melt and quench on a learned NEP in LAMMPS, and an anneal on PET-MAD-S 1.6, 6 runs (100 atoms): 1,401 to 1,652 s each on 4 vCPUs (AMD EPYC).", "r²SCAN+rVV10 relaxation in VASP, 6 runs (100 atoms): 949 to 3,535 s each on 16 vCPUs (AMD EPYC).", "r²SCAN response to a field in VASP, 4 runs (100 atoms): 1,326 to 3,367 s each on 16 vCPUs (AMD EPYC, Intel Xeon).", "r²SCAN+rVV10 force constants in VASP, 4 runs (100 atoms): 796 to 1,245 s each on 16 vCPUs (AMD EPYC, Intel Xeon).", "r²SCAN+rVV10 elastic constants in VASP, with no result, 2 runs: 1,496 to 1,922 s each on 16 vCPUs (AMD EPYC).", "HSE06 levels in VASP, 4 runs (100 atoms): 222 to 381 s each on 16 vCPUs (AMD EPYC, Intel Xeon).", "r²SCAN optical spectrum in VASP, 4 runs (100 atoms): 582 to 1,056 s each on 16 vCPUs (AMD EPYC).", "r²SCAN+rVV10 elastic constants in VASP, 4 runs (100 atoms): 1,508 to 2,652 s each on 16 vCPUs (AMD EPYC)."]}